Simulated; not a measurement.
{"formula": "Ag3SbS3", "space_group": "R3c", "property": "effective masses", "method": {"name": "r²SCAN without spin–orbit coupling or phonons, as the bare bands' conductivity masses, averaged over each edge's carriers at 300 K", "program": "The DFT code and BoltzTraP2 26.3.1", "known_error": "In our tests against HSE06 with spin–orbit coupling, r²SCAN's mean masses were 8% off for the electrons of 12 semiconductors and 13% off for the holes of nine, which were mostly too light."}, "notes": ["A carrier's mass is the harmonic mean over directions.", "The distance to the next band is the least at one k-point, among the states within 0.1 eV of the edge.", "Coordinates of k are in the reciprocal axes of the conventional cell.", "The remaining notes are on the crystal's structure and ground state.", "A real form can lie above another if it is made at high pressure or temperature. DFT can also misrank two forms, as r²SCAN puts rutile above anatase, and hcp Co above bcc.", "r²SCAN puts Cu's and Ag's filled d levels too high, so such a compound's gap is typically 0.6 to 1.1 eV too narrow, and can close."], "caution": "The crystal's structure or ground state is in some doubt; see the notes after the results.", "values": {"electron_mass_mₑ": 0.45, "electron_masses_by_direction_mₑ": {"in the ab plane": 0.46, "along c": 0.43}, "electron_density_of_states_mass_mₑ": 0.94, "effective_density_of_conduction_states_at_300_K_per_cm3": 2.3e+19, "conduction_bottom_at": "zone-boundary point k = (0.5, 0.5, 0)", "distance_to_the_next_conduction_band_eV": 0.45, "hole_mass_mₑ": 0.53, "hole_masses_by_direction_mₑ": {"in the ab plane": 0.44, "along c": 0.94}, "hole_density_of_states_mass_mₑ": 0.55, "effective_density_of_valence_states_at_300_K_per_cm3": 1e+19, "valence_top_at": "Γ", "distance_to_the_next_valence_band_eV": 1.11}, "structure": {"cell": {"a": 10.931, "c": 9.261}, "sites": [["Ag", "18b", 0.0415, 0.4139, 0], ["Sb", "6a", 0, 0, 0.1333], ["S", "18b", 0.2135, 0.441, 0.6656]], "relaxed_in": "r²SCAN", "starting_structure": "a measured one from the Crystallography Open Database"}, "ground_state": {"method": "r²SCAN", "program": "dft", "energy_above_hull_meV_per_atom": 9, "magnetic_order": "none"}, "notes_on_the_results": {"notes": ["The remaining notes are on the crystal's structure and ground state.", "Its cell's c ends 6% longer than in the measured structure from which it began, which is beyond the usual error.", "The crystal lies 9 meV per atom above another structure of this formula, a measured one (COD 9009268) in space group P2_1/c."]}, "run_times": {"this_property": ["r²SCAN single point with band energies (14 atoms, 54 k-points, bands at 29 k-points): 23 s on 4 vCPUs (AMD EPYC).", "r²SCAN single point with band energies, 5 runs (14 atoms, 54 k-points): from 12 s (bands at 59 k-points) to 36 s (bands at 320 k-points) on 16 vCPUs (AMD EPYC), summing to 2.1 min.", "BoltzTraP2, band interpolation and Boltzmann transport (14 atoms, 3 bands, 471 irreducible k-points): 10 s on 4 vCPUs (Intel Xeon).", "Together these used 36 vCPU-minutes."]}}